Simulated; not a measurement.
{"title": "Zn(C₂H₅)₂(g) + H* → ZnC₂H₅* + C₂H₆(g), at a surface Ga atom on H-covered GaN(0001)", "sort": "exchange with a surface group", "process": "epitaxy on GaN from the vapour, or its doping, pretreatment or contamination", "equation": "Zn(C₂H₅)₂(g) + H* → ZnC₂H₅* + C₂H₆(g)", "surface": "H-covered GaN(0001): the face that ends in Ga. Three top atoms in four bear H. The site is a surface Ga atom. In the equation, * marks a group on the surface.", "molecules": ["diethylzinc"], "series": [{"series": "exchange with a surface group, as the reaction changes (crystal: GaN; face: (0001); cover of the other sites: H; at a surface Ga atom, with one top atom in four uncovered)", "what_changes": "the reaction", "here": "Zn(C₂H₅)₂(g) + H* → ZnC₂H₅* + C₂H₆(g)"}, {"series": "exchange with a surface group, as the crystal changes (reaction: Zn(C₂H₅)₂(g) + H* → ZnC₂H₅* + C₂H₆(g); face: (0001); cover of the other sites: H)", "what_changes": "the crystal", "here": "GaN, at a surface Ga atom, with one top atom in four uncovered"}, {"series": "exchange with a surface group, as the face changes (reaction: Zn(C₂H₅)₂(g) + H* → ZnC₂H₅* + C₂H₆(g); crystal: GaN; cover of the other sites: H)", "what_changes": "the face", "here": "(0001), at a surface Ga atom, with one top atom in four uncovered"}], "method": {"slab": "The slab has 8 atomic layers, and was built at the bulk's r²SCAN+rVV10 lattice constants. Its lowest two layers are held, as is the underside's ending of H on three dangling bonds in four and BF₃ on the fourth. The top's reconstruction and cover were chosen, and weren't tested against others. For this record DFT relaxed all but the 45 held atoms of the slab's 126 (Ga₄₈B₃N₄₈H₁₈F₉), in a periodic cell of 11.01 by 11.01 Å at 120° (1.05 nm²) that is 30 Å high.", "dft": "Plane-wave PAW DFT in our DFT code, with a cutoff of 570 eV (around which the plane waves fade out), a 2×2 mesh of k-points shifted from Γ by 0.5 and 0.5 of a step, Gaussian smearing of 0.02 eV and a dipole correction. Each gas is one molecule in a box, at the same cutoff. Structures were converged on r²SCAN+rVV10's own forces, to 0.03 eV/Å unless a doubt says otherwise, by our optimiser, in which a learned potential only chooses the next point. Each energy is then a single point with a search for lower electronic states, magnetic ones included. The values in HSE06-D3(BJ), rev-vdW-DF2, RPBE and ωB97M-V are such single points on r²SCAN+rVV10's structures, and not those methods' own minima or saddles. RPBE has no dispersion term, so can put a state that dispersion binds, as it does a large adsorbed molecule, far too high.", "search": "Paths were searched with the potential PET-MAD (PET-MAD-S 1.6, learned from r²SCAN without spin), with D3(BJ) added. From 1 choice of reacting atoms it relaxed 336 poses with the bonds half made, tried to climb from 55 of them to saddles, and drove the bonds from 30 other starts, and found 30 paths, repeats included. One of the lowest paths was then tried in DFT. A path, or another reaction altogether, may exist.", "zero_point_terms": "They are harmonic, from the vibrations of 20 atoms at and around the reacting bonds, with all the others held. Each is for r²SCAN+rVV10's own states, and needn't suit a method whose value is between others.", "warnings": "The optimiser's points go through the program's interface for dynamics, which can warn of a trajectory's energy whenever the search jumps to an unrelated structure. A real change of electronic state at a given structure shows against its single point, and is then listed as a doubt."}, "known_errors": ["This sort of step hasn't been checked against measurements. Where 17 of our saddles' energies from the gas were set against experiments, mostly for small molecules on silicon and metals, r²SCAN+rVV10 was off by 0.38 eV on average (70% of their mean size), and too low in 16. On the same structures the error was 0.30 eV (55%) in rev-vdW-DF2, 0.28 eV (51%) in RPBE.", "In 94 random steps of this kind, a second search with two to four times the tries found a path more than 0.1 eV lower, or one with no barrier, in 6, where barriers averaged 1.0 eV. Six slower ones hadn't ended, and neither search can find a mechanism that wasn't among its routes.", "On our structures, mostly of non-metals, VASP's single points repeated 133 of r²SCAN+rVV10's barriers to 0.008 eV on average (1% of their mean size), and 159 reaction energies to 0.012 eV (1%). A finer k-mesh moved such values by under 0.01 eV on average (under 1%), and by 0.17 eV at most.", "Energies are electronic ones, extrapolated to no smearing, with no zero-point, thermal or entropy terms and no spin–orbit coupling. They hold for this slab and coverage, and the slab's size wasn't varied for this case."], "reacting_bonds": {"where_the_product's_search_began": "the molecule's C atom bonds to the surface group's H atom, and the rest of the molecule stays on the surface", "bonds_to_form": ["C128–H125"], "bonds_to_break": ["Zn127–C128", "Ga6–H125"], "pairs_that_the_search_drew_together": ["Zn127–Ga6"]}, "outcome": "No path for this step was found, so the barrier is unknown. One search ended thus: “It reacted in another way first.” The product is the lowest that a separate search with the potential found, relaxed by DFT.", "values": [{"quantity": "barrier", "definition": "No path was found.", "eV": null}, {"quantity": "adsorption energy", "definition": "The energy of the adsorbed complex less that of the reactants apart. It's negative where the gas binds, before it reacts. Only places near the reacting sites were searched.", "eV": {"r²SCAN+rVV10": -1.16, "HSE06-D3(BJ)": -1.27, "rev-vdW-DF2": -0.88, "RPBE": 0.2, "ωB97M-V": -1.11}, "agreement": "The slab's 4 methods with dispersion agree on the sign, and span 0.39 eV, or 34% of r²SCAN+rVV10's value. RPBE, without dispersion, has the opposite sign to r²SCAN+rVV10.", "zero_point_term_to_add_eV": {"r²SCAN+rVV10": 0.02}}, {"quantity": "reaction energy", "definition": "The energy of the products apart less that of the reactants apart. It's negative where the step releases energy.", "eV": {"r²SCAN+rVV10": -1.05, "HSE06-D3(BJ)": -1.2, "rev-vdW-DF2": -1.02, "RPBE": -0.8, "ωB97M-V": -1.05}, "agreement": "The slab's 4 methods with dispersion agree on the sign, and span 0.18 eV, or 17% of r²SCAN+rVV10's value. RPBE, without dispersion, has the same sign as r²SCAN+rVV10.", "zero_point_term_to_add_eV": {"r²SCAN+rVV10": 0.1}}], "states": {"about": "All of these are r²SCAN+rVV10's, unless a key names another method. An atom's number is its place in the cell, and a bonded neighbour is any atom within about 1.3 times the sum of the covalent radii, which at a saddle can be a mere contact. Energies count from the surface before the step, with any arriving gas far away. Stiff vibrations are the harmonic ones above 1300 cm⁻¹, of the atoms around the reacting bonds alone. A slab's gap and edges are those of the whole thin slab at its k-points, surface states and underside included, so they aren't the material's own. Those points omit Γ, so they can overstate even the slab's gap, and serve only to compare states. Where a molecule has no bound empty level, its LUMO is a state of its box. The dipole is the whole cell's, and is positive where its positive end is on top.", "in_order": [{"state": "the surface before the step", "is": "a minimum", "lengths_Å": {"Ga6–H125": 1.55}, "stiff_vibrations_per_cm": [1992], "bonded_neighbours_Å": {"Ga6": "H125 1.55, N17 1.96, N16 1.98, N20 1.99", "H125": "Ga6 1.55"}, "bader_charges_e": {"Ga6": 1.49, "H125": -0.37}, "gap_eV": {"r²SCAN+rVV10": 3.24, "HSE06-D3(BJ)": 4.14}, "band_edges_from_the_vacuum_eV": {"r²SCAN+rVV10": {"highest_filled": -7.14, "lowest_empty": -3.9}, "HSE06-D3(BJ)": {"highest_filled": -7.67, "lowest_empty": -3.53}}, "dipole_e_Å": 0.63}, {"state": "the arriving gas", "is": "a molecule of ZnC₄H₁₀", "lengths_Å": {"Zn127–C128": 1.93}, "bonded_neighbours_Å": {"Zn127": "C128 1.93, C135 1.93", "C128": "H134 1.10, H133 1.10, C129 1.53, Zn127 1.93"}, "bader_charges_e": {"Zn127": 0.78, "C128": -0.31}, "homo_lumo_gap_eV": {"r²SCAN+rVV10": 5.11, "HSE06-D3(BJ)": 5.47}}, {"state": "the adsorbed complex", "is": "a minimum off the path, the lowest that was found with the gas whole, which may lie at another site", "energy_eV": -1.16, "lengths_Å": {"Zn127–C128": 1.94, "C135–Ga10": 2.47, "H140–Ga10": 2.11}, "bonded_neighbours_Å": {"Ga10": "N22 1.91, N24 1.91, N20 1.92, C135 2.47", "Zn127": "C128 1.94, C135 2.00", "C128": "H134 1.09, H133 1.09, C129 1.53, Zn127 1.94", "C135": "H141 1.10, H140 1.11, C136 1.53, Zn127 2.00, Ga10 2.47", "H140": "C135 1.11"}, "bader_charges_e": {"Ga10": 1.61, "Zn127": 0.83, "C128": -0.29, "C135": -0.37, "H140": -0.05, "sum over the atoms from the gas": 0.06}, "gap_eV": {"r²SCAN+rVV10": 2.58, "HSE06-D3(BJ)": 3.4}, "dipole_e_Å": 0.88, "other_bonds_since_the_reactants": "Ga10–C135 formed"}, {"state": "the surface after the step", "is": "a minimum", "lengths_Å": {"Zn127–Ga6": 2.4}, "bonded_neighbours_Å": {"Ga6": "N17 1.99, N20 2.03, N16 2.03, Zn127 2.40", "Zn127": "C135 1.94, Ga6 2.40"}, "bader_charges_e": {"Ga6": 1.04, "Zn127": 0.5}, "gap_eV": {"r²SCAN+rVV10": 1.97, "HSE06-D3(BJ)": 2.69}, "band_edges_from_the_vacuum_eV": {"r²SCAN+rVV10": {"highest_filled": -5.74, "lowest_empty": -3.77}, "HSE06-D3(BJ)": {"highest_filled": -6.13, "lowest_empty": -3.43}}, "dipole_e_Å": 0.71}, {"state": "the leaving gas", "is": "a molecule of C₂H₆", "lengths_Å": {"C128–H125": 1.09}, "bonded_neighbours_Å": {"H125": "C128 1.09", "C128": "H125 1.09, H133 1.09, H134 1.09, C129 1.52"}, "bader_charges_e": {"H125": -0.02, "C128": 0.06}, "homo_lumo_gap_eV": {"r²SCAN+rVV10": 8.37, "HSE06-D3(BJ)": 8.77}}]}, "structures": {"about": "Positions in Å of the reacting groups and the atoms that hold them, with the vacuum along +z. The slab is periodic in its plane, so two bonded atoms may be printed a cell apart. The minima and saddles are r²SCAN+rVV10's.", "the surface before the step": "Ga6 3.64 3.18 16.52; N16 4.60 1.61 15.76; N17 1.83 3.18 15.76; N20 4.60 4.74 15.76; H125 3.67 3.18 18.07", "the surface after the step": "Ga6 3.66 3.18 16.61; N16 4.60 1.60 15.74; N17 1.85 3.18 15.78; N20 4.60 4.75 15.74; Zn127 4.32 3.18 18.92; C135 4.90 3.16 20.77; C136 6.42 3.27 20.97; H137 6.69 3.23 22.02; H138 6.95 2.45 20.47; H139 6.81 4.20 20.56; H140 4.39 3.98 21.29; H141 4.53 2.24 21.22"}, "run_times": ["relaxations with the learned potential PET-MAD and D3(BJ) (126 atoms): 36 s on 8 vCPUs (AMD EPYC).", "search for the step's paths with the learned potential PET-MAD and D3(BJ), 2 runs (141 atoms): 2,855 to 3,739 s each on 16 vCPUs (AMD EPYC, Intel Xeon).", "r²SCAN+rVV10 relaxation in our DFT code, with the learned potential PET-MAD choosing the steps, 7 runs (126 to 141 atoms): 68 to 512 s each on 16 vCPUs (AMD EPYC, AMD EPYC 9755).", "r²SCAN+rVV10 single point in our DFT code, with a search for lower electronic states, 7 runs (126 to 141 atoms): 128 to 496 s each on 16 vCPUs (AMD EPYC, Intel Xeon).", "r²SCAN+rVV10 relaxation of a molecule in our DFT code, with the learned potential PET-MAD choosing the steps, 2 runs (8 to 15 atoms): 16 to 122 s each on 8 vCPUs (AMD EPYC, Intel Xeon).", "r²SCAN+rVV10 single point of a molecule in our DFT code, with a search for lower electronic states, 2 runs (8 to 15 atoms): 43 to 101 s each on 8 vCPUs (AMD EPYC, Intel Xeon).", "r²SCAN+rVV10 search for saddles and their ends in our DFT code, with the learned potential PET-MAD choosing the steps, 2 runs (141 atoms): 1,787 to 2,957 s each on 16 vCPUs (AMD EPYC, AMD EPYC 9755).", "search for the lowest product with the learned potential PET-MAD and D3(BJ) (141 atoms): 655 s on 16 vCPUs (AMD EPYC).", "rev-vdW-DF2 single point of a molecule in our DFT code, with a search for lower electronic states, 2 runs (8 to 15 atoms): 12 to 22 s each on 8 vCPUs (AMD EPYC).", "RPBE single point of a molecule in our DFT code, with a search for lower electronic states, 2 runs (8 to 15 atoms): 12 to 14 s each on 8 vCPUs (AMD EPYC).", "HSE06-D3(BJ) single point of a molecule in our DFT code, with a search for lower electronic states, 2 runs (8 to 15 atoms): 15 to 31 s each on 8 vCPUs (AMD EPYC).", "ωB97M-V single point of a molecule in our DFT code, with a search for lower electronic states, 2 runs (8 to 15 atoms): 45 to 198 s each on 8 vCPUs (AMD EPYC).", "rev-vdW-DF2 single point in our DFT code, with a search for lower electronic states, 4 runs (126 to 141 atoms): 135 to 202 s each on 16 vCPUs (AMD EPYC, Intel Xeon).", "RPBE single point in our DFT code, with a search for lower electronic states, 4 runs (126 to 141 atoms): 85 to 215 s each on 16 vCPUs (AMD EPYC, Intel Xeon).", "HSE06-D3(BJ) single point in our DFT code, with a search for lower electronic states, 3 runs (126 to 141 atoms): 30 to 33 s each on one H100.", "ωB97M-V single point in our DFT code, with a search for lower electronic states (126 atoms): 69 s on one H200.", "HSE06-D3(BJ) single point in our DFT code, with a search for lower electronic states (133 atoms): 1,145 s on 16 vCPUs (Intel Xeon).", "a run of our DFT code that needed more memory (133 atoms): 2,066 s on 16 vCPUs (Intel Xeon).", "ωB97M-V single point in our DFT code, with a search for lower electronic states, 3 runs (133 to 141 atoms): 75 to 87 s each on one H100.", "r²SCAN+rVV10 force constants by finite differences in our DFT code, 4 runs (126 to 141 atoms): 433 to 5,525 s each on 16 vCPUs (AMD EPYC, Intel Xeon).", "r²SCAN+rVV10 force constants by finite differences in our DFT code, 2 runs (8 to 15 atoms): 222 to 745 s each on 8 vCPUs (Intel Xeon)."]}